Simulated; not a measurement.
{"formula": "Mg2SiO4", "space_group": "Cmc2_1", "property": "point defect", "of": {"defect": "O vacancy", "site": ["O", "4a", 0, 0.2946, 0.642]}, "method": {"name": "DD-RSH-CAM supercell at one k-point, with the atoms held where r²SCAN left them after a search in PBEsol, and corrected for its size", "program": "VASP 6.6.1, with our DFT code for the band gap and the permittivities, and pydefect 0.10.1 for the correction", "known_error": "Seven anion vacancies' levels were 0.2 eV from measured ones on average."}, "notes": ["The remaining notes are on the crystal's structure and ground state.", "The gap in r²SCAN is typically 20 to 30% too narrow, by our tests."], "caution": "Some of these results are doubtful; see the notes after them.", "values": {"host_band_gap_eV": 8.7, "stable_charges": [2, 1, 0], "further_charges_may_be_stable": true, "transition_levels": [{"charges": "+2/+1", "above_valence_band_eV": 5.22, "below_conduction_band_eV": 3.49}, {"charges": "+1/0", "above_valence_band_eV": 5.41, "below_conduction_band_eV": 3.29}]}, "structure": {"cell": {"a": 2.765, "b": 9.376, "c": 9.366}, "sites": [["Mg", "4a", 0, 0.1091, 0], ["Mg", "4a", 0, 0.3613, 0.169], ["Si", "4a", 0, 0.373, 0.8143], ["O", "4a", 0, 0.0061, 0.253], ["O", "4a", 0, 0.2477, 0.361], ["O", "4a", 0, 0.2946, 0.642], ["O", "4a", 0, 0.4548, 0.9776]], "relaxed_in": "r²SCAN", "starting_structure": "a calculated one from the Materials Project"}, "ground_state": {"method": "r²SCAN", "program": "our DFT code", "energy_above_hull_meV_per_atom": 208, "magnetic_order": "none"}, "notes_on_the_results": {"notes": ["Charges from +2 to 0 were calculated, in a supercell of 112 atoms whose images lie 10.9 Å apart. There, at one mean-value k-point, away from Γ, VASP relaxed eight defect structures with PBEsol, and then, with r²SCAN, the best at each charge that the defect held. A relaxation stops, often at its first step in the second functional, once it is predicted to gain under 4 meV more in the first or 8 meV in the second, and that gain is counted. One that runs out of steps may have up to 50 meV left. The size correction (after Kumagai and Oba) uses a static permittivity of 10.6 to 18.4 by axis. Of three sites it is on the one that is lowest at a charge of +2, by 0.22 and 0.73 eV in PBEsol. Its other charges were started only there, and on another site its levels may differ. Of the four sites that O has, only three were calculated.", "VASP then ran DD-RSH-CAM on three of the defect's structures and on the perfect cell, with the atoms held. Those are the states that were stable in r²SCAN or might become so, and the hybrid hasn't tested any other charge. The valence-band top is the perfect cell's highest level, moved by r²SCAN's step from its k-point to the true top, and the gap of 8.7 eV is DD-RSH-CAM's by our DFT code. DD-RSH-CAM's share of exact exchange falls from 100% at short range to 32% at long range, which is the inverse of the crystal's electronic permittivity, and is half way between at 0.3 Å.", "As the Fermi level rises through the gap, the defect's charge goes from +2 to +1, then 0. (+2/+1) lies 5.22 eV above the valence-band top and 3.49 eV below the conduction-band bottom. (+1/0) lies 5.41 eV above the valence-band top and 3.29 eV below the conduction-band bottom. No negative state was found to be stable in the gap.", "Counting from the valence-band top, the study from r²SCAN's energies, in HSE06's gap of 6.7 eV, has (+2/+1) at 3.79 eV; (+1/0) at 4.06 eV. That puts (+2/+1) 2.96 eV and (+1/0) 2.68 eV below HSE06's conduction-band bottom.", "At a charge of +2, its nearest Si (at first 1.77 Å away) moves about 0.25 Å outwards, and its 4 nearest Mg (at first 2.03 to 2.12 Å away) move about 0.2 Å outwards. At a charge of +1, with one unpaired electron and 74% of the atoms' spin on one Si, five O and two Mg, its nearest Si (at first 1.77 Å away) moves about 0.1 Å outwards, and its 4 nearest Mg (at first 2.03 to 2.12 Å away) move about 0.1 Å outwards. At a charge of 0, its nearest Si (at first 1.77 Å away) moves about 0.1 Å inwards, and its 4 nearest Mg (at first 2.03 to 2.12 Å away) move by under 0.05 Å on average.", "No run was made at a negative charge, since the search stops where PBEsol shows no level of the defect's own for more electrons, so such a state isn't ruled out.", "The charge +1 is stable by only 0.10 eV, which is within this method's error, so it may not be stable at all. In our tests on nine oxides of Zn, Cd or main-group metals, DD-RSH-CAM's gap was always wider than the measured one, by 0.7 eV on average. So this gap may be too wide, and levels may lie nearer one edge or both than is given.", "The remaining notes are on the crystal's structure and ground state.", "The crystal lies 208 meV per atom above another structure of this formula, a measured one (COD 9014297) in space group Pnma."]}, "run_times": {"this_property": ["Our DFT code, r²SCAN DFPT permittivity and Born charges with their ground state (14 atoms, 80 k-points, further k-points of its own for the field's response): 10 s on 16 vCPUs (AMD EPYC).", "Our DFT code, RPA@r²SCAN dielectric matrix at one q-point with its ground state (14 atoms, 5 k-points, 1,089 empty bands, 150 eV screening cutoff): 13 s on 16 vCPUs (Intel Xeon).", "Our DFT code, DD-RSH-CAM single point (14 atoms, 40 k-points): 19 s on 16 vCPUs (AMD EPYC).", "Our DFT code, DD-RSH-CAM's screened stand-in single point with band energies (14 atoms, 40 k-points, bands at 1 k-point): 23 s on 16 vCPUs (AMD EPYC).", "Our DFT code, r²SCAN single point (14 atoms, 80 k-points): 11 s on 4 vCPUs (AMD EPYC).", "Our DFT code, HSE06 single point with band energies (14 atoms, 40 k-points, bands at 1 k-point): 22 s on 16 vCPUs (AMD EPYC).", "Our DFT code, r²SCAN single point with band energies (14 atoms, 225 k-points, bands at 4 k-points): 17 s on 4 vCPUs (AMD EPYC).", "Our DFT code, r²SCAN DFPT Γ-point phonons, permittivity and Born charges with their ground state (14 atoms, 80 k-points, further k-points of its own for the field's response): 29 s on 16 vCPUs (AMD EPYC).", "pydefect, finite-size charge corrections, 10 runs: 2 to 3 s each on 4 vCPUs (AMD EPYC), summing to 21 s.", "Its runs, timed or not, include those on the perfect crystal, and the semilocal search for the defect's structures."]}}